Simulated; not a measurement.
{"formula": "CaVP2O7", "space_group": "P-1", "property": "infrared spectrum", "method": {"name": "r²SCAN+U (U = 1 eV on V), from the harmonic vibrations at Γ and the Born charges, with those charges from Berry phases, and with the electronic permittivity in HSE06", "program": "dft", "known_error": "In our tests of r²SCAN on 200 measured infrared and Raman lines of 41 crystals, half of the frequencies were within 1.6% and nine in ten within 7%, soft ones worst, but no intensity was compared with a measurement; none of those tests was on a magnet."}, "notes": ["In our tests HSE06's electronic permittivity was 5% below the measured one in MnO, and 7 to 25% below PBEsol+U's in four oxides.", "By symmetry, the optical modes are 33Ag, seen in Raman spectra alone; and 30Au, seen in infrared spectra alone.", "Only a few kinds of bond are examined in naming a mode's motion, so it may also stretch others.", "The lines are at their harmonic, transverse frequencies. Stability away from Γ wasn't calculated. Intensities are areas, averaged over directions and for a mole of the formula as it's written. A relative one has the largest as 100, and is null where symmetry forbids the line. Only the main shares of the kinetic energy are given.", "The remaining notes are on the crystal's structure and ground state.", "In our tests on oxides, the gap in r²SCAN with a U missed measured ones by 0.5 eV on average, and was about as often too wide as too narrow.", "r²SCAN+U can choose the wrong magnetic order, or give one to a crystal that really has none."], "caution": "The crystal's structure or ground state is in some doubt; see the notes after the results.", "structure": {"cell": {"a": 6.606, "b": 6.59, "c": 6.493, "alpha": 82.97, "beta": 87.29, "gamma": 66.02}, "sites": [["Ca", "2i", 0.1896, 0.2636, 0.3715], ["V", "2i", 0.2224, 0.8988, 0.8509], ["P", "2i", 0.2585, 0.7646, 0.3572], ["P", "2i", 0.3215, 0.3631, 0.8725], ["O", "2i", 0.1388, 0.9457, 0.178], ["O", "2i", 0.1403, 0.6182, 0.4351], ["O", "2i", 0.1468, 0.6003, 0.8733], ["O", "2i", 0.2571, 0.2079, 0.7636], ["O", "2i", 0.3051, 0.8839, 0.5248], ["O", "2i", 0.4239, 0.2578, 0.086], ["O", "2i", 0.4844, 0.6002, 0.2684]], "relaxed_in": "r²SCAN+U (U = 1 eV on V)", "starting_structure": "a calculated one from the Materials Project"}, "values": {"infrared_active_lines": 30, "strongest_line_cm-1": 1134, "its_intensity_km_per_mol": 1156, "total_intensity_km_per_mol": 7430, "highest_polar_longitudinal_frequency_cm-1": 1240, "lines": [{"frequency_cm-1": 88, "symmetry": "Ag", "relative_intensity": null, "raman_active": true, "kinetic_energy": "Ca 61%, O 30%"}, {"frequency_cm-1": 116, "symmetry": "Ag", "relative_intensity": null, "raman_active": true, "kinetic_energy": "O 43%, Ca 33%, V 19%"}, {"frequency_cm-1": 117, "symmetry": "Au", "relative_intensity": 4, "raman_active": false, "kinetic_energy": "O 39%, Ca 38%"}, {"frequency_cm-1": 123, "symmetry": "Ag", "relative_intensity": null, "raman_active": true, "kinetic_energy": "O 50%, P 24%, Ca 23%"}, {"frequency_cm-1": 130, "symmetry": "Au", "relative_intensity": 13, "raman_active": false, "kinetic_energy": "Ca 71%, O 17%"}, {"frequency_cm-1": 140, "symmetry": "Ag", "relative_intensity": null, "raman_active": true, "kinetic_energy": "O 69%, V 20%"}, {"frequency_cm-1": 153, "symmetry": "Ag", "relative_intensity": null, "raman_active": true, "kinetic_energy": "O 36%, Ca 25%, P 20%"}, {"frequency_cm-1": 171, "symmetry": "Au", "relative_intensity": 4, "raman_active": false, "kinetic_energy": "O 86%", "motion": "bends P₂O₇ groups"}, {"frequency_cm-1": 172, "symmetry": "Ag", "relative_intensity": null, "raman_active": true, "kinetic_energy": "O 56%, P 25%, V 18%"}, {"frequency_cm-1": 185, "symmetry": "Ag", "relative_intensity": null, "raman_active": true, "kinetic_energy": "O 53%, P 20%, Ca 16%"}, {"frequency_cm-1": 187, "symmetry": "Au", "relative_intensity": 0, "raman_active": false, "kinetic_energy": "O 62%, V 18%, P 16%", "motion": "turns P₂O₇ groups"}, {"frequency_cm-1": 202, "symmetry": "Ag", "relative_intensity": null, "raman_active": true, "kinetic_energy": "O 43%, V 38%"}, {"frequency_cm-1": 206, "symmetry": "Ag", "relative_intensity": null, "raman_active": true, "kinetic_energy": "O 76%", "motion": "bends P₂O₇ groups"}, {"frequency_cm-1": 207, "symmetry": "Au", "relative_intensity": 4, "raman_active": false, "kinetic_energy": "O 61%, Ca 22%"}, {"frequency_cm-1": 221, "symmetry": "Ag", "relative_intensity": null, "raman_active": true, "kinetic_energy": "O 69%, V 16%"}, {"frequency_cm-1": 222, "symmetry": "Au", "relative_intensity": 4, "raman_active": false, "kinetic_energy": "O 67%, Ca 17%"}, {"frequency_cm-1": 224, "symmetry": "Au", "relative_intensity": 6, "raman_active": false, "kinetic_energy": "O 67%, V 15%, Ca 15%"}, {"frequency_cm-1": 256, "symmetry": "Ag", "relative_intensity": null, "raman_active": true, "kinetic_energy": "Ca 51%, O 34%"}, {"frequency_cm-1": 263, "symmetry": "Au", "relative_intensity": 10, "raman_active": false, "kinetic_energy": "O 59%, Ca 20%"}, {"frequency_cm-1": 266, "symmetry": "Au", "relative_intensity": 11, "raman_active": false, "kinetic_energy": "O 46%, Ca 28%, V 17%"}, {"frequency_cm-1": 274, "symmetry": "Ag", "relative_intensity": null, "raman_active": true, "kinetic_energy": "V 31%, O 31%, Ca 28%"}, {"frequency_cm-1": 282, "symmetry": "Au", "relative_intensity": 7, "raman_active": false, "kinetic_energy": "V 47%, O 36%, P 15%"}, {"frequency_cm-1": 284, "symmetry": "Ag", "relative_intensity": null, "raman_active": true, "kinetic_energy": "O 58%, V 37%", "motion": "stretches V–O"}, {"frequency_cm-1": 297, "symmetry": "Au", "relative_intensity": 18, "raman_active": false, "kinetic_energy": "V 43%, O 43%", "motion": "stretches V–O"}, {"frequency_cm-1": 300, "symmetry": "Ag", "relative_intensity": null, "raman_active": true, "kinetic_energy": "O 52%, V 30%", "motion": "stretches V–O"}, {"frequency_cm-1": 321, "symmetry": "Ag", "relative_intensity": null, "raman_active": true, "kinetic_energy": "O 48%, V 30%, Ca 16%", "motion": "stretches V–O"}, {"frequency_cm-1": 323, "symmetry": "Au", "relative_intensity": 17, "raman_active": false, "kinetic_energy": "O 50%, V 26%, Ca 18%"}, {"frequency_cm-1": 360, "symmetry": "Ag", "relative_intensity": null, "raman_active": true, "kinetic_energy": "O 85%", "motion": "bends P₂O₇ groups"}, {"frequency_cm-1": 366, "symmetry": "Au", "relative_intensity": 2, "raman_active": false, "kinetic_energy": "O 81%", "motion": "bends P₂O₇ groups"}, {"frequency_cm-1": 378, "symmetry": "Au", "relative_intensity": 3, "raman_active": false, "kinetic_energy": "O 84%", "motion": "bends P₂O₇ groups"}, {"frequency_cm-1": 392, "symmetry": "Ag", "relative_intensity": null, "raman_active": true, "kinetic_energy": "O 86%", "motion": "bends P₂O₇ groups"}, {"frequency_cm-1": 402, "symmetry": "Ag", "relative_intensity": null, "raman_active": true, "kinetic_energy": "O 91%", "motion": "bends P₂O₇ groups"}, {"frequency_cm-1": 415, "symmetry": "Au", "relative_intensity": 5, "raman_active": false, "kinetic_energy": "O 89%", "motion": "bends P₂O₇ groups"}, {"frequency_cm-1": 433, "symmetry": "Ag", "relative_intensity": null, "raman_active": true, "kinetic_energy": "O 93%", "motion": "bends P₂O₇ groups"}, {"frequency_cm-1": 440, "symmetry": "Au", "relative_intensity": 3, "raman_active": false, "kinetic_energy": "O 93%", "motion": "bends P₂O₇ groups"}, {"frequency_cm-1": 484, "symmetry": "Ag", "relative_intensity": null, "raman_active": true, "kinetic_energy": "O 88%", "motion": "bends P₂O₇ groups"}, {"frequency_cm-1": 492, "symmetry": "Au", "relative_intensity": 7, "raman_active": false, "kinetic_energy": "O 84%, P 15%", "motion": "bends P₂O₇ groups"}, {"frequency_cm-1": 522, "symmetry": "Ag", "relative_intensity": null, "raman_active": true, "kinetic_energy": "O 75%, P 22%", "motion": "bends P₂O₇ groups"}, {"frequency_cm-1": 535, "symmetry": "Au", "relative_intensity": 22, "raman_active": false, "kinetic_energy": "O 72%, P 26%", "motion": "bends P₂O₇ groups"}, {"frequency_cm-1": 538, "symmetry": "Au", "relative_intensity": 41, "raman_active": false, "kinetic_energy": "O 74%, P 25%", "motion": "bends P₂O₇ groups"}, {"frequency_cm-1": 541, "symmetry": "Ag", "relative_intensity": null, "raman_active": true, "kinetic_energy": "O 80%, P 20%", "motion": "bends P₂O₇ groups"}, {"frequency_cm-1": 546, "symmetry": "Au", "relative_intensity": 13, "raman_active": false, "kinetic_energy": "O 73%, P 26%", "motion": "bends P₂O₇ groups"}, {"frequency_cm-1": 561, "symmetry": "Au", "relative_intensity": 12, "raman_active": false, "kinetic_energy": "O 77%, P 22%", "motion": "bends P₂O₇ groups"}, {"frequency_cm-1": 563, "symmetry": "Ag", "relative_intensity": null, "raman_active": true, "kinetic_energy": "O 65%, P 34%", "motion": "bends P₂O₇ groups"}, {"frequency_cm-1": 585, "symmetry": "Ag", "relative_intensity": null, "raman_active": true, "kinetic_energy": "O 75%, P 22%", "motion": "bends P₂O₇ groups"}, {"frequency_cm-1": 611, "symmetry": "Au", "relative_intensity": 3, "raman_active": false, "kinetic_energy": "O 78%, P 21%", "motion": "bends P₂O₇ groups"}, {"frequency_cm-1": 614, "symmetry": "Ag", "relative_intensity": null, "raman_active": true, "kinetic_energy": "O 76%, P 23%", "motion": "bends P₂O₇ groups"}, {"frequency_cm-1": 734, "symmetry": "Au", "relative_intensity": 12, "raman_active": false, "kinetic_energy": "P 50%, O 50%", "motion": "stretches P–O symmetrically"}, {"frequency_cm-1": 751, "symmetry": "Ag", "relative_intensity": null, "raman_active": true, "kinetic_energy": "O 54%, P 46%", "motion": "stretches P–O symmetrically"}, {"frequency_cm-1": 940, "symmetry": "Ag", "relative_intensity": null, "raman_active": true, "kinetic_energy": "O 83%, P 17%", "motion": "stretches P–O"}, {"frequency_cm-1": 944, "symmetry": "Au", "relative_intensity": 66, "raman_active": false, "kinetic_energy": "O 83%, P 17%", "motion": "stretches P–O"}, {"frequency_cm-1": 1001, "symmetry": "Au", "relative_intensity": 48, "raman_active": false, "kinetic_energy": "O 80%, P 20%", "motion": "stretches P–O"}, {"frequency_cm-1": 1022, "symmetry": "Ag", "relative_intensity": null, "raman_active": true, "kinetic_energy": "O 92%", "motion": "stretches P–O"}, {"frequency_cm-1": 1035, "symmetry": "Au", "relative_intensity": 51, "raman_active": false, "kinetic_energy": "O 84%, P 16%", "motion": "stretches P–O antisymmetrically"}, {"frequency_cm-1": 1041, "symmetry": "Ag", "relative_intensity": null, "raman_active": true, "kinetic_energy": "O 71%, P 29%", "motion": "stretches P–O"}, {"frequency_cm-1": 1057, "symmetry": "Au", "relative_intensity": 69, "raman_active": false, "kinetic_energy": "O 67%, P 33%", "motion": "stretches P–O"}, {"frequency_cm-1": 1057, "symmetry": "Ag", "relative_intensity": null, "raman_active": true, "kinetic_energy": "O 63%, P 37%", "motion": "stretches P–O antisymmetrically"}, {"frequency_cm-1": 1094, "symmetry": "Ag", "relative_intensity": null, "raman_active": true, "kinetic_energy": "O 58%, P 42%", "motion": "stretches P–O antisymmetrically"}, {"frequency_cm-1": 1112, "symmetry": "Au", "relative_intensity": 59, "raman_active": false, "kinetic_energy": "O 57%, P 43%", "motion": "stretches P–O antisymmetrically"}, {"frequency_cm-1": 1134, "symmetry": "Au", "relative_intensity": 100, "raman_active": false, "kinetic_energy": "O 57%, P 43%", "motion": "stretches P–O antisymmetrically"}, {"frequency_cm-1": 1135, "symmetry": "Ag", "relative_intensity": null, "raman_active": true, "kinetic_energy": "O 58%, P 42%", "motion": "stretches P–O antisymmetrically"}, {"frequency_cm-1": 1165, "symmetry": "Au", "relative_intensity": 27, "raman_active": false, "kinetic_energy": "O 58%, P 42%", "motion": "stretches P–O antisymmetrically"}, {"frequency_cm-1": 1179, "symmetry": "Ag", "relative_intensity": null, "raman_active": true, "kinetic_energy": "O 59%, P 41%", "motion": "stretches P–O antisymmetrically"}]}, "ground_state": {"method": "r²SCAN+U", "program": "dft", "energy_above_hull_meV_per_atom": 0, "magnetic_order": "antiferromagnetic"}, "notes_on_the_results": {"notes": ["The Born charges, as means over directions and each element's atoms, are 2.54 for Ca, 2.13 for V, 3.61 for P and −1.70 for O. A line's dipole needn't follow from the mean Born charges, since their principal values run from −3.19 to −1.04 for O.", "The remaining notes are on the crystal's structure and ground state.", "The crystal's relaxation moved far from the starting structure."]}, "run_times": {"this_property": ["r²SCAN+U finite-difference Γ-point phonons with their ground state (44 atoms, 18 k-points, spin-polarised): 21 min on 16 vCPUs (Intel Xeon).", "r²SCAN+U single point with Berry-phase polarisation, 67 runs (44 atoms, 32 k-points, spin-polarised): 25 s to 1.9 min each on 16 vCPUs, summing to 57 min.", "HSE06 single point (44 atoms, 9 k-points, spin-polarised): 45 s on 16 vCPUs (AMD EPYC).", "HSE06 DFPT permittivity and Born charges with their ground state (44 atoms, 9 k-points, further k-points of its own for the field's response, spin-polarised): 15 min on 32 vCPUs (Intel Xeon).", "Together these used 29 vCPU-hours."]}}